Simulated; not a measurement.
{"formula": "Pb2ZrTiO6", "space_group": "R3m", "property": "a dopant's or impurity's charge states, levels and formation energy", "of": {"defect": "Ge on Zr's site"}, "series": ["Guests on Zr's site in Pb2ZrTiO6 (R3m)", "Ge on Zr's site in different crystals"], "results": {"r²SCAN": {"method": {"name": "r²SCAN supercell at one k-point, searched from several starting structures in PBEsol, corrected for its size, and set against HSE06's band edges", "program": "VASP 6.6.1 for the supercells and the alignment of the band edges, and our DFT code for the host's permittivities, gap in HSE06 and competing phases, with our own scripts for the search, the relaxations and the size correction", "known_error": "As it's run here, against 16 measured levels of s and p elements on a site (12 in Si or Ge), this method was 0.09 eV off on average, or 7% of the gap (34% at worst), where guessing mid-gap is 31% off. That passed our mark. It gave no value for 2 more. The tests of the method as it's run here weren't blind: the calculation, and our rules for which values count, were refined after results on those cases had been seen, though nothing was fitted to them. Formation energies were checked only for 8 interstitial 3d metals in Si, and were 0.43 eV (16%) from measured ones on average, and mostly too low.", "formation_energies": "They are VASP's, and aren't shifted to our DFT code's, since no repeat in that code gave one. Only one of the host's elements is set by our DFT code's formation energy of the host. VASP's PAW files here are lighter, and on 247 binary compounds such files' formation energies differed from our DFT code's by 2% on average, but by up to 0.6 eV an ion in oxides."}, "values": {"stable_charges": null, "transition_levels": null, "formation_energy_with_fermi_level_at_valence_band_top_eV": null, "formation_energy_with_fermi_level_in_mid_gap_eV": null}}, "HSE06": {"method": {"name": "HSE06 supercell at one k-point, with the atoms relaxed from where r²SCAN left them after a search in PBEsol, and also from where the other hybrid did, and corrected for its size", "program": "Our DFT code, after the semilocal runs in VASP 6.6.1, with our own scripts for the search, the relaxations and the size correction", "known_error": "As it's run here, against 18 measured levels of s and p elements on a site (13 in Si or Ge), this method was 0.08 eV off on average, or 9% of the gap (36% at worst), and mostly too high, where guessing mid-gap is 32% off. That passed our mark. The tests of the method as it's run here weren't blind: the calculation, and our rules for which values count, were refined after results on those cases had been seen, though nothing was fitted to them."}, "values": {"stable_charges": null, "transition_levels": null}}, "DD-RSH-CAM": {"method": {"name": "DD-RSH-CAM supercell at one k-point, with the atoms relaxed from where r²SCAN left them after a search in PBEsol, and corrected for its size", "program": "Our DFT code, after the semilocal runs in VASP 6.6.1, with our own scripts for the search, the relaxations and the size correction", "known_error": "As it's run here, against 16 measured levels of s and p elements on a site (13 in Si or Ge), this method was 0.10 eV off on average, or 10% of the gap (42% at worst), and mostly too high, where guessing mid-gap is 31% off. That passed our mark. It gave no value for 2 more. The tests of the method as it's run here weren't blind: the calculation, and our rules for which values count, were refined after results on those cases had been seen, though nothing was fitted to them."}, "values": {"stable_charges": null, "transition_levels": null}}}, "agreement": "No functional gave this defect settled charges or levels, so there are none to compare.", "explaining_quantities": {"about": "These are for the first supercell, and the charges that came out stable, except those whose energy is only an estimate. Each functional relaxes from the last one's structure, and stops once it's predicted to gain under 8 meV more (16 in r²SCAN, after its first step), so distances may be a few hundredths of an Å off its own minimum, or still the last one's. One k-point can split bonds that should be equal, by as much as 6% for a soft centre in a narrow gap, and so a splitting of that size doesn't show a real distortion. A guest's move off its site may be false too. Orbitals are Kohn–Sham ones at the supercell's one k-point, which misses the band edges, and count from that functional's own valence-band top with no correction for the cell's charge, so they aren't transition levels. The nearest atoms needn't all be bonded.", "host_band_edges_on_r²SCAN's_structure_with_the_mean_potentials_aligned": {"r²SCAN": {"valence_band_top_eV": 0.0, "conduction_band_bottom_eV": 2.99}, "HSE06": {"valence_band_top_eV": -0.43, "conduction_band_bottom_eV": 3.45}}, "r²SCAN": {"moments_and_shares": "within VASP's atomic spheres", "nearest_atoms_of_the_replaced_atom_Å": {"O": [2.02, 2.02, 2.02, 2.19, 2.19, 2.2]}, "by_charge": {"+2": {"is_settled": false, "nearest_atoms_Å": {"O": [1.78, 1.82, 1.87, 1.89, 2.02, 2.45]}, "guest_off_its_site_Å": 0.42, "largest_move_of_a_host_atom_Å": 1.6, "the_cell's_moment_μB": 0, "highest_filled_orbital": {"eV": -0.01, "percent_on_the_guest": 0}, "lowest_empty_orbital": {"eV": 2.95, "percent_on_the_guest": 1}}, "+1": {"is_settled": false, "nearest_atoms_Å": {"O": [1.84, 1.85, 1.91, 1.92, 1.95, 2.12]}, "guest_off_its_site_Å": 0.18, "largest_move_of_a_host_atom_Å": 0.42, "percent_of_the_trapped_carrier_on_the_guest": 0}, "0": {"is_settled": false, "nearest_atoms_Å": {"O": [1.86, 1.88, 1.88, 1.94, 2.03, 2.04]}, "guest_off_its_site_Å": 0.17, "largest_move_of_a_host_atom_Å": 0.38, "the_cell's_moment_μB": 0, "highest_filled_orbital": {"eV": -0.13, "percent_on_the_guest": 0}, "lowest_empty_orbital": {"eV": 3.13, "percent_on_the_guest": 0}}, "-2": {"is_settled": false, "nearest_atoms_Å": {"O": [1.92, 1.98, 1.99, 2.53, 2.56, 2.57]}, "guest_off_its_site_Å": 0.29, "largest_move_of_a_host_atom_Å": 0.39, "the_cell's_moment_μB": 0, "highest_filled_orbital": {"eV": 1.68, "percent_on_the_guest": 34}, "lowest_empty_orbital": {"eV": 3.2, "percent_on_the_guest": 0}}}}, "HSE06": {"moments_and_shares": "Hirshfeld's and Voronoi's, in our DFT code", "nearest_atoms_of_the_replaced_atom_Å": {"O": [2.0, 2.01, 2.01, 2.21, 2.21, 2.22]}, "by_charge": {"+4": {"is_settled": false, "nearest_atoms_Å": {"O": [1.82, 1.89, 1.9, 1.97, 2.0, 2.07]}, "guest_off_its_site_Å": 0.18, "largest_move_of_a_host_atom_Å": 0.79, "the_cell's_moment_μB": 0, "highest_filled_orbital": {"eV": -0.03, "percent_on_the_guest": 0}, "lowest_empty_orbital": {"eV": 2.2, "percent_on_the_guest": 0}}, "+2": {"is_settled": false, "nearest_atoms_Å": {"O": [1.73, 1.76, 1.76, 1.83, 2.51, 2.64]}, "guest_off_its_site_Å": 0.58, "largest_move_of_a_host_atom_Å": 1.64, "the_cell's_moment_μB": 0, "highest_filled_orbital": {"eV": -0.19, "percent_on_the_guest": 0}, "lowest_empty_orbital": {"eV": 4.0, "percent_on_the_guest": 1}}, "0": {"is_settled": false, "nearest_atoms_Å": {"O": [1.84, 1.86, 1.86, 1.94, 2.06, 2.08]}, "guest_off_its_site_Å": 0.19, "largest_move_of_a_host_atom_Å": 0.41, "the_cell's_moment_μB": 0, "highest_filled_orbital": {"eV": -0.13, "percent_on_the_guest": 0}, "lowest_empty_orbital": {"eV": 4.15, "percent_on_the_guest": 0}}, "-2": {"is_settled": false, "nearest_atoms_Å": {"O": [1.9, 1.96, 1.96, 2.62, 2.63, 2.65]}, "guest_off_its_site_Å": 0.33, "largest_move_of_a_host_atom_Å": 0.39, "the_cell's_moment_μB": 0, "highest_filled_orbital": {"eV": 1.66, "percent_on_the_guest": 37}, "lowest_empty_orbital": {"eV": 4.19, "percent_on_the_guest": 1}}}}, "DD-RSH-CAM": {"moments_and_shares": "Hirshfeld's and Voronoi's, in our DFT code", "nearest_atoms_of_the_replaced_atom_Å": {"O": [2.0, 2.0, 2.01, 2.22, 2.22, 2.23]}, "by_charge": {"+4": {"is_settled": false, "nearest_atoms_Å": {"O": [1.81, 1.88, 1.89, 1.94, 2.0, 2.07]}, "guest_off_its_site_Å": 0.22, "largest_move_of_a_host_atom_Å": 0.82, "the_cell's_moment_μB": 0, "highest_filled_orbital": {"eV": -0.05, "percent_on_the_guest": 0}, "lowest_empty_orbital": {"eV": 2.82, "percent_on_the_guest": 0}}, "+2": {"is_settled": false, "nearest_atoms_Å": {"O": [1.72, 1.74, 1.76, 1.82, 2.52, 2.71]}, "guest_off_its_site_Å": 0.62, "largest_move_of_a_host_atom_Å": 1.68, "the_cell's_moment_μB": 0, "highest_filled_orbital": {"eV": -0.2, "percent_on_the_guest": 0}, "lowest_empty_orbital": {"eV": 4.62, "percent_on_the_guest": 2}}, "0": {"is_settled": false, "nearest_atoms_Å": {"O": [1.82, 1.83, 1.84, 1.92, 2.08, 2.1]}, "guest_off_its_site_Å": 0.21, "largest_move_of_a_host_atom_Å": 0.43, "the_cell's_moment_μB": 0, "highest_filled_orbital": {"eV": -0.11, "percent_on_the_guest": 0}, "lowest_empty_orbital": {"eV": 4.81, "percent_on_the_guest": 0}}, "-2": {"is_settled": false, "nearest_atoms_Å": {"O": [1.88, 1.92, 1.93, 2.69, 2.71, 2.73]}, "guest_off_its_site_Å": 0.37, "largest_move_of_a_host_atom_Å": 0.44, "the_cell's_moment_μB": 0, "highest_filled_orbital": {"eV": 1.65, "percent_on_the_guest": 40}, "lowest_empty_orbital": {"eV": 4.85, "percent_on_the_guest": 1}}}}}, "structure": {"host": {"relaxed_in": "r²SCAN", "relaxed_by": "our DFT code", "cell": {"a": 5.734, "c": 14.243}, "sites": [["Pb", "3a", 0, 0, 0], ["Pb", "3a", 0, 0, 0.4975], ["Zr", "3a", 0, 0, 0.7297], ["Ti", "3a", 0, 0, 0.2297], ["O", "9b", 0.1667, 0.8333, 0.2936], ["O", "9b", 0.1768, 0.8232, 0.7988]], "starting_structure": "a calculated one from the Materials Project"}, "defect_in_r²SCAN": {"supercell_vectors_Å": [[5.734, -6.621, -4.748], [-2.867, 8.276, -4.748], [5.734, 6.621, 4.748]], "the_16_nearest_atoms_from_the_guest_by_charge_Å": {"+2, not settled": [["O", -0.97, -1.0, 1.1], ["O", -1.03, 0.76, -1.29], ["O", 0.06, 1.57, 1.02], ["O", 1.88, 0.12, -0.14], ["O", 0.28, -1.56, -1.24], ["O", 1.79, 0.98, -1.36], ["Pb", -2.5, -1.78, -0.87], ["Pb", 0.32, 3.13, -0.84], ["Pb", 0.3, -0.08, -3.25], ["Pb", -2.44, 1.71, 1.54], ["Pb", 0.46, -3.4, 1.47], ["Pb", 0.54, -0.1, 3.76], ["Ti", -2.55, 1.63, -2.31], ["Ti", -2.45, -1.65, 2.5], ["Pb", 3.4, -1.73, -1.0], ["Ti", 0.43, -3.25, -2.22]], "+1, not settled": [["O", -1.35, -0.74, 1.01], ["O", 0.15, 1.64, 0.85], ["O", 1.4, -0.78, 1.04], ["O", 0.04, -1.43, -1.27], ["O", 1.3, 0.88, -1.16], ["O", -1.47, 0.86, -1.26], ["Pb", -2.82, -1.35, -0.8], ["Pb", -0.01, -0.01, -3.24], ["Pb", 2.74, -1.54, -0.8], ["Pb", -0.12, -2.91, 1.5], ["Pb", 2.61, 1.65, 1.45], ["Pb", -0.03, 3.35, -0.83], ["Pb", -2.88, 1.77, 1.52], ["Pb", -0.19, 0.29, 3.8], ["Ti", -0.04, -3.25, -2.27], ["Ti", -2.83, 1.8, -2.2]], "0, not settled": [["O", 0.0, 1.58, 0.98], ["O", 1.39, -0.78, 1.0], ["O", -1.38, -0.79, 1.01], ["O", 0.0, -1.49, -1.24], ["O", -1.4, 0.82, -1.22], ["O", 1.4, 0.85, -1.23], ["Pb", 0.01, -0.14, -3.22], ["Pb", -2.78, -1.52, -0.78], ["Pb", 0.0, 3.19, -0.77], ["Pb", 2.78, -1.61, -0.78], ["Pb", 0.0, -2.95, 1.49], ["Pb", 2.56, 1.51, 1.49], ["Pb", -2.61, 1.55, 1.51], ["Ti", 2.84, 1.63, -2.21], ["Ti", -2.82, 1.71, -2.2], ["Pb", 0.02, 0.1, 3.96]], "-2, not settled": [["O", -1.49, -0.94, 0.76], ["O", 1.36, -1.09, 0.93], ["O", -0.36, 1.72, 0.92], ["O", -0.27, -1.8, -1.75], ["O", -1.76, 0.72, -1.71], ["O", 1.29, 1.11, -1.93], ["Pb", -2.66, -1.49, -1.22], ["Pb", -0.15, -3.11, 1.15], ["Pb", -0.17, 0.04, -3.35], ["Pb", -0.19, 3.17, -1.11], ["Pb", -2.78, 1.61, 1.15], ["Pb", 2.79, -1.66, -1.09], ["Pb", -0.12, -0.02, 3.57], ["Pb", 2.96, 1.7, 1.11], ["Ti", 2.73, -1.67, 2.19], ["Ti", -0.09, 3.29, 2.15]]}}}, "notes": {"on all the methods": ["Charges from +4 to −2 were calculated, in a supercell of 60 atoms whose images lie 10.0 Å apart. There, at one mean-value k-point, away from Γ, VASP relaxed 38 defect structures with PBEsol, and then, with r²SCAN, the best at each charge that the defect held. A relaxation stops, often at its first step in the second functional, once it is predicted to gain under 4 meV more in the first or 8 meV in the second (16 after its first step), and that gain is counted. One that runs out of steps may have up to 50 meV left. The size correction (after Kumagai and Oba) uses a static permittivity of 30 to 177 by axis.", "An electron that might trap itself beside it wasn't sought.", "Only the nearest neighbours are listed, so longer bonds may be left out.", "Every value leaves out spin–orbit coupling, which in r²SCAN narrows the host's gap by 0.03 eV (1%).", "The host was relaxed with its symmetry kept. On a coarser k-mesh that both codes took, VASP's gap with the supercell's PAW files differs from our DFT code's in HSE06 by −0.056 eV (−1.4%), and in DD-RSH-CAM by +0.013 eV (+0.3%). The conduction-band bottom is set by our DFT code's gap, so depths below it from VASP's cells would change by as much against VASP's own.", "DD-RSH-CAM's share of exact exchange comes from the electronic permittivity in r²SCAN, and wasn't made self-consistent. Fitted to the screening in the random-phase approximation on r²SCAN's bands, its inverse range is 1.40 Å⁻¹.", "The search can miss a lower structure. In the quickest 59 settled defects of a random sample, twelve further random starting structures at each charge that they held lowered the least energy at some Fermi level by over 0.1 eV in 8, in r²SCAN's first supercell, and by up to 1.3 eV (26% of that gap). This record's search had no such random structures.", "To scale any error here, 0.1 eV is 2.6% of this crystal's gap in HSE06. The tests and other runs of ours that the methods' notes cite mostly used earlier builds of the programs."], "on r²SCAN": ["The band edges are HSE06's, by our DFT code, 3.9 eV apart, with the top placed by VASP. Aligned by the mean electrostatic potential, HSE06's valence-band top lies 0.43 eV below r²SCAN's, and its conduction-band bottom 0.46 eV above r²SCAN's, whose gap is 2.99 eV with the supercell's settings. Unless it is said below, a deep level stays put while those edges move, so its depth changes by that edge's shift.", "The defect's levels aren't settled, since at a charge of +4 a rearrangement reached the far half of the cell. Started from the same rearrangement, the perfect supercell gains nothing that matters in PBEsol, so the rearrangement is the defect's own, and reaches too far for this cell.", "The study goes on without counting those runs of the defect, so none of the numbers below is settled. As the Fermi level rises through the gap, the defect's charge goes from +2 to +1, then 0, then −2. (+2/+1) lies 0.23 eV above the valence-band top and 3.65 eV below the conduction-band bottom. (+1/0) lies 0.25 eV above the valence-band top and 3.63 eV below the conduction-band bottom: its hole traps itself on a pair of O that were 2.71 Å apart. That comes from the closed shell's own orbital, counted from the band edge, which avoids the self-interaction that spreads such a carrier. This level moves with that edge, so HSE06's shift is no part of its depth. This study doesn't try the perfect crystal, which may trap a hole as deeply by itself. (0/−2) lies 3.23 eV above the valence-band top and 0.65 eV below the conduction-band bottom. It takes more than one electron at once (negative U), and there the charge −1 lies 0.43 eV higher.", "At a charge of 0, it has 6 O at 1.86 to 2.04 Å, where Zr had 6 O at 2.01 to 2.21 Å. At a charge of +2, it has 5 O at 1.78 to 2.02 Å, where Zr had 6 O at 2.01 to 2.21 Å (of which 1 O is now 2.45 Å away), and lies 0.4 Å off the site, and one O atom has moved 1.6 Å off its site, and two O have formed a bond of 1.50 Å. At a charge of −2, it has 3 O at 1.92 to 1.99 Å, where Zr had 6 O at 2.01 to 2.21 Å (of which 3 O are now 2.53 to 2.57 Å away), and lies 0.3 Å off the site. At a charge of +1 the defect has the trapped hole. It is shared by two O, which close from 2.71 to 2.43 Å and hold 51% and 28% of its orbital.", "Formation energy, not settled: 0.45 eV with the Fermi level in mid-gap (−0.02 eV at the valence-band top and −0.84 eV at the conduction-band bottom), under the conditions of growth that favour the defect most, with chemical potentials, counted from the elements at 0 K, of −0.80 eV for Ge and −6.26 eV for Zr, in equilibrium with solid PbO from the Materials Project, solid Pb₃GeO₅ from the Materials Project and solid ZrO₂ from the Materials Project. Where the energy is below zero, the defect would form until it had moved the Fermi level. These energies put the crystal 31 meV per atom above its competing phases of other formulas, so it is taken as level with them, which narrows the chemical potentials' range or fixes them.", "At a charge of −2 the defect can capture a hole from the valence-band top, which frees 2.80 eV. Its luminescence isn't settled, since its levels aren't, so these numbers are only for information. The atoms then move, by 4.8 amu^½ Å in mass-weighted distance, and give 1.05 eV to phonons, so the emission peaks at 1.75 eV. Of that relaxation, 0.24 eV is the correction for the cell's size, mostly for the ions' polarisation beyond it. The motion and its forces are only those within the cell. By the forces that set off that motion, the phonons' mean energy is 63 meV, and so the Huang–Rhys factor is 17. That makes the band 0.61 eV wide at half its height in the cold, and 0.66 eV at 300 K. The two states' parabolas cross 0.73 eV up, which is the classical barrier to capture without light. Any error in HSE06's gap passes into these energies. This capture is at the level (−1/−2), 2.80 eV above the valence-band top and 1.07 eV below the conduction-band bottom. That isn't among the levels above, since the state at a charge of −1 misses being stable by 0.43 eV where it comes nearest. In that state, with one unpaired electron and 35% of the atoms' spin on one Ge, it has 5 O at 1.84 to 2.39 Å, where Zr had 6 O at 2.01 to 2.21 Å (of which 1 O is now 2.49 Å away).", "At a charge of +4 at least one starting structure didn't settle, or moved atoms too far out for this cell, and is left out. That near the valence-band top, and at so high a charge, (+2/+1) may not lie in the gap at all, given the error of the correction for the cell's size.", "These further numbers aren't settled. A state at a charge of +4 isn't counted, since a rearrangement reached the far half of the cell. If it is counted, then by r²SCAN's own states, at +4, +3, +2, +1, 0, −1 and −2, without the trapped one, (+4/0) lies 0.62 eV above the valence-band top.", "The chemical potentials rest on energies at 0 K in r²SCAN, by our DFT code, of the elements, the host and any competing phases, each relaxed within its symmetry and searched for lower magnetic states in small cells. Those phases were picked from lists of known and predicted crystals by earlier calculations and learned potentials' estimates, so one may have been missed. Unmeasured cells that seem to be only the host with a little of the guest weren't counted.", "The formation energy depends only on the difference between the two chemical potentials, and other pairs may give the same.", "This Ge has no valence electron left to give once the defect's charge is 0, so at +2 the further holes are on the host's atoms."], "on HSE06": ["The defect's levels aren't settled, since at a charge of +4 a rearrangement reached the far half of the cell. Started from the same rearrangement, the perfect supercell gains nothing that matters in PBEsol, so the rearrangement is the defect's own, and reaches too far for this cell. The study goes on without counting those runs of the defect, so none of the numbers below is settled.", "Our DFT code then relaxed the perfect cell and ten of the defect's structures in HSE06, on the same lattice. The perfect cell's atoms moved by up to 0.04 Å, which gained 0.07 eV, and the defect's structures were given the same moves beforehand. The valence-band top and the gap of 3.92 eV are HSE06's by our DFT code for the crystal's own cell, whose atoms were relaxed likewise, but on a k-mesh and with its symmetry kept. That widened the gap by 0.04 eV.", "At each structure's end our DFT code searched for a lower electronic state, with the net spin free. The atoms were held in that search, so it can miss a state that is lower only once they have moved. For the states that count it found none more than 0.03 eV lower.", "At a charge of +1 the defect was also relaxed from the structure and spin that it has in DD-RSH-CAM, which gave no clearly lower state that it holds tightly.", "As the Fermi level rises through the gap, the defect's charge goes from +4 to +2, then 0, then −2. (+4/+2) lies 0.49 eV above the valence-band top and 3.43 eV below the conduction-band bottom. It takes more than one electron at once (negative U), and there the charge +3 lies 0.15 eV higher. (+2/0) lies 0.51 eV above the valence-band top and 3.41 eV below the conduction-band bottom. It takes more than one electron at once (negative U), and there the charge +1 lies 0.29 eV higher. (0/−2) lies 3.17 eV above the valence-band top and 0.75 eV below the conduction-band bottom. It takes more than one electron at once (negative U), and there the charge −1 lies 0.37 eV higher.", "Counting from the valence-band top, the study from r²SCAN's energies, in HSE06's gap of 3.88 eV on r²SCAN's structure, has (+2/+1) at 0.23 eV; (+1/0) at 0.25 eV; (0/−2) at 3.23 eV. That study's energy at a charge of +1 isn't plain r²SCAN's, whose self-interaction tends to spread a carrier. The trapped hole's energy is taken from its orbital, as calculated in the same structure without that carrier.", "At a charge of 0, it has 6 O at 1.84 to 2.08 Å, where Zr had 6 O at 2.00 to 2.23 Å. At a charge of +2, it has 4 O at 1.73 to 1.83 Å, where Zr had 6 O at 2.00 to 2.23 Å (of which 2 O are now 2.51 to 2.64 Å away), and lies 0.6 Å off the site, and one O atom has moved 1.6 Å off its site, and two O have formed a bond of 1.44 Å. At a charge of −2, it has 3 O at 1.90 to 1.96 Å, where Zr had 6 O at 2.00 to 2.23 Å (of which 3 O are now 2.62 to 2.65 Å away), and lies 0.3 Å off the site. At a charge of +4, it has 6 O at 1.82 to 2.07 Å, where Zr had 6 O at 2.00 to 2.23 Å, and 4 O atoms have moved 0.7 to 0.8 Å off their sites.", "The defect's own relaxation in HSE06 gained 0.20 eV at +4, 0.44 eV at +3, 0.32 eV at +2, 0.21 eV at +1, 0.04 eV at 0, 0.12 eV at −1 and 0.08 eV at −2.", "At a charge of −2 the defect can capture a hole from the valence-band top, which frees 2.80 eV. Its luminescence isn't settled, since its levels aren't, so these numbers are only for information. The atoms then move, by 4.8 amu^½ Å in mass-weighted distance, and give 1.22 eV to phonons, so the emission peaks at 1.57 eV. Of that relaxation, 0.28 eV is the correction for the cell's size, mostly for the ions' polarisation beyond it. The motion and its forces are only those within the cell. By the forces that set off that motion, the phonons' mean energy is 65 meV, and so the Huang–Rhys factor is 19. That makes the band 0.66 eV wide at half its height in the cold, and 0.72 eV at 300 K. The two states' parabolas cross 0.51 eV up, which is the classical barrier to capture without light. Any error in HSE06's gap passes into these energies. This capture is at the level (−1/−2), 2.80 eV above the valence-band top and 1.12 eV below the conduction-band bottom. That isn't among the levels above, since the state at a charge of −1 misses being stable by 0.37 eV where it comes nearest. In that state, with one unpaired electron and 42% of the atoms' spin on one Ge, it has 3 O at 1.81 Å, where Zr had 6 O at 2.00 to 2.23 Å (of which 3 O are now 2.47 to 2.62 Å away), and lies 0.3 Å off the site.", "At a charge of +4 at least one starting structure didn't settle, or moved atoms too far out for this cell, and is left out.", "These further numbers aren't settled. Another state at a charge of +4 isn't counted, since a rearrangement reached the far half of the cell before the hybrid's own relaxation. If it is counted, then by HSE06's own states, at +4, +3, +2, +1, 0, −1 and −2, (+4/0) lies 0.63 eV above the valence-band top.", "This Ge has no valence electron left to give once the defect's charge is 0, so at +2 and +4 the further holes are on the host's atoms."], "on DD-RSH-CAM": ["The defect's levels aren't settled, since at a charge of +4 a rearrangement reached the far half of the cell. Started from the same rearrangement, the perfect supercell gains nothing that matters in PBEsol, so the rearrangement is the defect's own, and reaches too far for this cell. The study goes on without counting those runs of the defect, so none of the numbers below is settled.", "Our DFT code then relaxed the perfect cell and nine of the defect's structures in DD-RSH-CAM, on the same lattice. The perfect cell's atoms moved by up to 0.06 Å, which gained 0.17 eV, and the defect's structures were given the same moves beforehand. The valence-band top and the gap of 4.42 eV are DD-RSH-CAM's by our DFT code for the crystal's own cell, whose atoms were relaxed likewise, but on a k-mesh and with its symmetry kept. That widened the gap by 0.05 eV. DD-RSH-CAM's share of exact exchange falls from 100% at short range to 16% at long range, which is the inverse of the crystal's electronic permittivity, and is half way between at 0.3 Å. Where a band edge is made of d levels whose shell isn't full, DD-RSH-CAM's gap can be far too wide: by 1 to 3 eV in the monoxides from MnO to NiO (Liu et al., 2020, J. Phys.: Condens. Matter 32, 015502). In our tests it is 0.7 eV too wide in TiO₂, whose shell is empty, and in LiCoO₂, whose cobalt has no moment, it is 6.5 eV where HSE06 gives 4.2.", "At each structure's end our DFT code searched for a lower electronic state, with the net spin free. The atoms were held in that search, so it can miss a state that is lower only once they have moved. For the states that count it found none more than 0.03 eV lower.", "As the Fermi level rises through the gap, the defect's charge goes from +4 to +2, then 0, then −2. (+4/+2) lies 0.55 eV above the valence-band top and 3.87 eV below the conduction-band bottom. It takes more than one electron at once (negative U), and there the charge +3 lies 0.32 eV higher. (+2/0) lies 0.91 eV above the valence-band top and 3.51 eV below the conduction-band bottom. It takes more than one electron at once (negative U), and there the charge +1 lies 0.15 eV higher. (0/−2) lies 3.38 eV above the valence-band top and 1.04 eV below the conduction-band bottom. It takes more than one electron at once (negative U), and there the charge −1 lies 0.33 eV higher.", "Counting from the valence-band top, the study from r²SCAN's energies, in HSE06's gap of 3.9 eV, has (+2/+1) at 0.23 eV; (+1/0) at 0.25 eV; (0/−2) at 3.23 eV. That puts (+2/+1) 3.65 eV, (+1/0) 3.63 eV and (0/−2) 0.65 eV below HSE06's conduction-band bottom. That study's energy at a charge of +1 isn't plain r²SCAN's, whose self-interaction tends to spread a carrier. The trapped hole's energy is taken from its orbital, as calculated in the same structure without that carrier.", "At a charge of 0, it has 6 O at 1.82 to 2.10 Å, where Zr had 6 O at 1.99 to 2.24 Å. At a charge of +2, it has 4 O at 1.72 to 1.82 Å, where Zr had 6 O at 1.99 to 2.24 Å (of which 2 O are now 2.52 to 2.71 Å away), and lies 0.6 Å off the site, and one O atom has moved 1.7 Å off its site, and two O have formed a bond of 1.43 Å. At a charge of −2, it has 3 O at 1.88 to 1.93 Å, where Zr had 6 O at 1.99 to 2.24 Å (of which 3 O are now 2.69 to 2.73 Å away), and lies 0.4 Å off the site. At a charge of +4, it has 6 O at 1.81 to 2.07 Å, where Zr had 6 O at 1.99 to 2.24 Å, and 4 O atoms have moved 0.7 to 0.8 Å off their sites.", "The defect's own relaxation in DD-RSH-CAM gained 0.41 eV at +4, 0.77 eV at +3, 0.54 eV at +2, 0.41 eV at +1, 0.09 eV at 0, 0.24 eV at −1 and 0.20 eV at −2.", "At a charge of −2 the defect can capture a hole from the valence-band top, which frees 3.05 eV. Its luminescence isn't settled, since its levels aren't, so these numbers are only for information. The atoms then move, by 4.6 amu^½ Å in mass-weighted distance, and give 1.30 eV to phonons, so the emission peaks at 1.75 eV. Of that relaxation, 0.28 eV is the correction for the cell's size, mostly for the ions' polarisation beyond it. The motion and its forces are only those within the cell. By the forces that set off that motion, the phonons' mean energy is 68 meV, and so the Huang–Rhys factor is 19. That makes the band 0.70 eV wide at half its height in the cold, and 0.75 eV at 300 K. The two states' parabolas cross 0.59 eV up, which is the classical barrier to capture without light. Any error in DD-RSH-CAM's gap passes into these energies. This capture is at the level (−1/−2), 3.05 eV above the valence-band top and 1.37 eV below the conduction-band bottom. That isn't among the levels above, since the state at a charge of −1 misses being stable by 0.33 eV where it comes nearest. In that state, with one unpaired electron and 43% of the atoms' spin on one Ge, it has 3 O at 1.80 Å, where Zr had 6 O at 1.99 to 2.24 Å (of which 3 O are now 2.54 to 2.68 Å away), and lies 0.4 Å off the site.", "At a charge of +4 at least one starting structure didn't settle, or moved atoms too far out for this cell, and is left out.", "These further numbers aren't settled. Another state at a charge of +4 isn't counted, since a rearrangement reached the far half of the cell before the hybrid's own relaxation. If it is counted, then by DD-RSH-CAM's own states, at +4, +3, +2, +1, 0, −1 and −2, (+4/+2) lies 0.84 eV above the valence-band top.", "This Ge has no valence electron left to give once the defect's charge is 0, so at +2 and +4 the further holes are on the host's atoms."]}, "run_times": ["HSE06 single point, with a search for lower states, in our DFT code, 2 runs (60 atoms): 232 to 244 s each on 8 vCPUs (AMD EPYC).", "HSE06 relaxation, with a search for lower states, in our DFT code, 12 runs (60 atoms): 218 to 2,780 s each on 8 vCPUs (AMD EPYC, Intel Xeon).", "HSE06 band edges of the host in our DFT code (10 atoms): 26 s on 16 vCPUs (AMD EPYC).", "HSE06 relaxation of the host's own cell in our DFT code (10 atoms): 149 s on 8 vCPUs (Intel Xeon).", "HSE06 band edges of the host in our DFT code (10 atoms): 80 s on 8 vCPUs (Intel Xeon).", "DD-RSH-CAM single point, with a search for lower states, in our DFT code, 2 runs (60 atoms): 355 to 562 s each on 8 vCPUs (AMD EPYC).", "DD-RSH-CAM relaxation, with a search for lower states, in our DFT code, 11 runs (60 atoms): 348 to 3,727 s each on 8 vCPUs (AMD EPYC, Intel Xeon).", "DD-RSH-CAM band edges of the host in our DFT code (10 atoms): 46 s on 16 vCPUs (AMD EPYC).", "DD-RSH-CAM relaxation of the host's own cell in our DFT code (10 atoms): 126 s on 8 vCPUs (AMD EPYC).", "DD-RSH-CAM band edges of the host in our DFT code (10 atoms): 94 s on 8 vCPUs (AMD EPYC)."]}